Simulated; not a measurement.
{"formula": "KCoFe2Br8", "space_group": "P1", "property": "effective masses", "method": {"name": "r²SCAN+U+rVV10 without spin–orbit coupling or phonons, as the bare bands' conductivity masses, averaged over each edge's carriers at 300 K", "program": "The DFT code and BoltzTraP2 26.3.1"}, "notes": ["A carrier's mass is the harmonic mean over directions.", "The distance to the next band is the least at one k-point, among the states within 0.1 eV of the edge.", "A density-of-states mass is that of one band with both spins which would hold as many carriers.", "The moments are held in their order, which a real crystal may have lost at 300 K. Another order, even of nearly the same energy, can halve or double a heavy mass.", "Values are capped at 50 mₑ. A heavier mass is only rough, and the interpolation's noise can make it far too light.", "These masses can depend strongly on the U, and with the same U two codes differed by a quarter in one of our tests. Real carriers in such a crystal may hop as small polarons, which are left out.", "Coordinates of k are in the reciprocal axes of the conventional cell.", "The remaining notes are on the crystal's structure and ground state.", "In our tests on five chlorides and bromides, the gap in r²SCAN with a U was up to 1.5 eV too narrow.", "r²SCAN+U+rVV10 can choose the wrong magnetic order, or give one to a crystal that really has none.", "With a U, an order of the d orbitals can distort a crystal far more than it really does."], "caution": "Some of these results are doubtful; see the notes after them.", "structure": {"cell": {"a": 6.424, "b": 6.482, "c": 9.311, "alpha": 84.05, "beta": 84.71, "gamma": 70.3}, "sites": [["K", "1a", 0, 0, 0], ["Co", "1a", 0.9634, 0.0342, 0.5175], ["Fe", "1a", 0.3575, 0.4299, 0.2954], ["Fe", "1a", 0.6001, 0.6679, 0.7268], ["Br", "1a", 0.1886, 0.7559, 0.7085], ["Br", "1a", 0.215, 0.2791, 0.5077], ["Br", "1a", 0.2449, 0.819, 0.3056], ["Br", "1a", 0.2581, 0.3673, 0.0744], ["Br", "1a", 0.6271, 0.7594, 0.9657], ["Br", "1a", 0.717, 0.2574, 0.7175], ["Br", "1a", 0.7311, 0.8009, 0.4912], ["Br", "1a", 0.7518, 0.3053, 0.2958]], "relaxed_in": "r²SCAN+U+rVV10 (U = 2.3 eV on Co and 2.5 eV on Fe)", "starting_structure": "a calculated one from the Alexandria database"}, "values": {"electron_mass_mₑ": 6.9, "electron_masses_by_direction_mₑ": {"at 7° from [1−10]": 2.8, "at 7° from [110]": 15, "normal to the ab plane": "over 50"}, "electron_density_of_states_mass_mₑ": 7.9, "effective_density_of_conduction_states_at_300_K_per_cm3": 5.6e+20, "conduction_bottom_at": "zone-boundary point k = (0, 0.5, 0.5)", "distance_to_the_next_conduction_band_of_its_spin_eV": 0.05, "distance_to_the_conduction_bottom_of_the_other_spin_eV": 1.11, "hole_mass_mₑ": 9.4, "hole_masses_by_direction_mₑ": {"at 3° from [1−10]": 3.9, "at 4° from [110]": 21, "at 3° from the normal to the ab plane": "over 50"}, "hole_density_of_states_mass_mₑ": 6.4, "effective_density_of_valence_states_at_300_K_per_cm3": 4e+20, "valence_top_at": "zone-boundary point k = (0, 0.5, 0.5)", "distance_to_the_next_valence_band_of_its_spin_eV": 0.67, "distance_to_the_valence_top_of_the_other_spin_eV": 0.41}, "ground_state": {"method": "r²SCAN+U+rVV10", "program": "dft", "energy_above_hull_meV_per_atom": 79, "magnetic_order": "ferrimagnetic"}, "notes_on_the_results": {"notes": ["Electrons, whose edge lies at the zone-boundary point k = (0, 0.5, 0.5): 2.75 mₑ at 7° from [1−10], 14.8 at 7° from [110] and 180 normal to the ab plane, with a harmonic mean of 6.87. Their density-of-states mass, that of one band with both spins which would hold as many carriers as all their valleys do, is 7.94 mₑ. At the edge's own wavevector, the next band of its spin lies 0.15 eV higher. Among the states within 0.1 eV of the edge, that vertical distance falls to about 0.05 eV. The other spin's edge lies about 1.11 eV higher.", "Holes, whose edge lies at the zone-boundary point k = (0, 0.5, 0.5): 3.90 mₑ at 3° from [1−10], 20.7 at 4° from [110] and 77 at 3° from the normal to the ab plane, with a harmonic mean of 9.45. Their density-of-states mass, that of one band with both spins which would hold as many carriers as all their valleys do, is 6.37 mₑ. At the edge's own wavevector, the next band of its spin lies 0.88 eV lower. Among the states within 0.1 eV of the edge, that vertical distance falls to about 0.67 eV. The other spin's edge lies about 0.41 eV lower.", "The remaining notes are on the crystal's structure and ground state.", "The crystal's relaxation began in space group C2/m with 12 atoms in the primitive cell, and didn't keep that symmetry."], "on_the_method": {"known_error": "We have no test on magnets or on bands as narrow as its electrons' and holes', whose masses depend strongly on the functional and the U, and whose real carriers often hop as small polarons."}}, "run_times": {"this_property": ["r²SCAN+U+rVV10 single point with band energies, 5 runs (12 atoms, 120 k-points, spin-polarised): from 30 s (bands at 85 k-points) to 2.0 min (bands at 287 k-points) on 16 vCPUs, summing to 5.0 min.", "BoltzTraP2, band interpolation and Boltzmann transport (12 atoms, 7 bands, 348 irreducible k-points): 4 s on 4 vCPUs (AMD EPYC).", "Together these used 79 vCPU-minutes."]}}